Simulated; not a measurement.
{"formula": "CuAsO4", "space_group": "C2/m", "property": "effective masses", "method": {"name": "r²SCAN+rVV10 without spin–orbit coupling or phonons, as the bare bands' conductivity masses, averaged over each edge's carriers at 300 K", "program": "The DFT code and BoltzTraP2 26.3.1"}, "notes": ["The layers lie in the bc plane.", "A carrier's mass is the harmonic mean over directions.", "The distance to the next band is the least at one k-point, among the states within 0.1 eV of the edge.", "Coordinates of k are in the reciprocal axes of the conventional cell.", "The remaining notes are on the crystal's structure and ground state.", "In our tests on oxides and fluorides of Cu or Ag that is beyond divalent, the gap in r²SCAN+rVV10 was typically 45 to 65% narrower than HSE06's, which may itself be too wide."], "caution": "Some of these results are doubtful; see the notes after them.", "structure": {"cell": {"a": 9.242, "b": 2.711, "c": 5.917, "beta": 122.2}, "sites": [["Cu", "2a", 0, 0, 0], ["As", "2d", 0, 0.5, 0.5], ["O", "4i", 0.1514, 0, 0.586], ["O", "4i", 0.4394, 0, 0.1384]], "relaxed_in": "r²SCAN+rVV10", "starting_structure": "a calculated one from the Alexandria database"}, "values": {"electron_mass_mₑ": 5.5, "electron_masses_by_direction_mₑ": {"along b": 3.2, "at 4° from c": 4.8, "at 4° from the normal to the bc plane": 45}, "electron_mass_within_layers_mₑ": 3.9, "electron_density_of_states_mass_mₑ": 12, "effective_density_of_conduction_states_at_300_K_per_cm3": 1e+21, "conduction_bottom_at": "near k = (0, 0.52, 0)", "distance_to_the_next_conduction_band_eV": 4.46, "hole_mass_mₑ": 3.5, "hole_masses_by_direction_mₑ": {"at 18° from c": 2.4, "along b": 2.7, "at 18° from the normal to the bc plane": 12}, "hole_mass_within_layers_mₑ": 2.7, "hole_density_of_states_mass_mₑ": 5.7, "effective_density_of_valence_states_at_300_K_per_cm3": 3.4e+20, "valence_top_at": "zone-boundary point k = (1, 0, 0)", "distance_to_the_next_valence_band_eV": 0.52}, "ground_state": {"method": "r²SCAN+rVV10", "program": "dft", "energy_above_hull_meV_per_atom": 95, "magnetic_order": "none"}, "notes_on_the_results": {"notes": ["HSE06 puts the valence top near k = (0.9, 0, −0.2), so the holes' masses may differ from these.", "The gap of these bands, 0.77 eV, is well under HSE06's with spin–orbit coupling, 2.15, but HSE06 can overstate the gaps of such compounds, so either may be the nearer.", "The remaining notes are on the crystal's structure and ground state.", "Another structure of this formula, one built by analogy with a form of AuAsO₄, in space group C2/c, lies 16 meV per atom below the crystal."], "on_the_method": {"known_error": "We have no test on bands as narrow as its electrons' and holes', whose masses depend strongly on the functional, and whose real carriers often hop as small polarons."}}, "run_times": {"this_property": ["r²SCAN+rVV10 single point with band energies, 3 runs (6 atoms, 400 k-points): from 8 s (bands at 32 k-points) to 13 s (bands at 221 k-points) on 4 vCPUs (AMD EPYC), summing to 30 s.", "r²SCAN+rVV10 single point with band energies, 3 runs (6 atoms, 400 k-points): from 5 s (bands at 307 k-points) to 7 s (bands at 320 k-points) on 16 vCPUs (AMD EPYC), summing to 19 s.", "BoltzTraP2, band interpolation and Boltzmann transport (6 atoms, 3 bands, 520 irreducible k-points): 12 s on 4 vCPUs (AMD EPYC).", "Together these used 7.9 vCPU-minutes."]}}